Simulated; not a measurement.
{"formula": "TlHBr", "space_group": "Immm", "property": "spin–orbit splittings at the band edges", "method": {"name": "r²SCAN with spin–orbit coupling", "program": "dft", "known_error": "In our tests on 11 semiconductors with no atom heavier than tellurium, r²SCAN's split-off energies were typically 5% under the measured ones (in Carrier and Wei, arXiv:cond-mat/0403409), while its gaps are usually too narrow, and its spin splittings have had only one test against measurement (Sakano et al., arXiv:1205.3005)."}, "notes": ["The bands, and so the gap, were made self-consistent with spin–orbit coupling, with no atom moved.", "The crystal has an inversion, which with time reversal keeps every level twofold, so no band's spins are split.", "Coordinates of k are in the reciprocal axes of the conventional cell.", "The remaining notes are on the crystal's structure and ground state.", "Without spin–orbit coupling, the gap in r²SCAN+rVV10 of a halide of Tl or Pb is typically about 10% too narrow.", "With spin–orbit coupling a gap in r²SCAN+rVV10 is usually too narrow, so it needn't be nearer the real one than the gap without."], "structure": {"cell": {"a": 4.522, "b": 4.714, "c": 15.287}, "sites": [["Tl", "4i", 0, 0, 0.3631], ["H", "4e", 0.4172, 0, 0], ["Br", "4i", 0, 0, 0.1625]], "relaxed_in": "r²SCAN+rVV10", "starting_structure": "a calculated one from the Alexandria database"}, "values": {"r²SCAN_gap_without_the_coupling_eV": 2.79, "r²SCAN_gap_with_the_coupling_eV": 2.58, "valence_top_at": "near k = (0, 0.52, 0)", "conduction_bottom_at": "near k = (0.46, 0, 0)", "valence_spin_splitting_meV": 0, "valence_spin_splitting_coefficient_α_eV_Å": 0, "conduction_spin_splitting_meV": 0, "conduction_spin_splitting_coefficient_α_eV_Å": 0}, "ground_state": {"method": "r²SCAN+rVV10", "program": "dft", "energy_above_hull_meV_per_atom": 51, "magnetic_order": "none"}, "notes_on_the_results": {"notes": ["Without the coupling, neither edge is a threefold level that lies clear of the other bands, so no split-off energy is given."]}, "run_times": {"this_property": ["r²SCAN single point, 2 runs (6 atoms): 5 s (64 k-points) and 6 s (240 k-points) on 4 vCPUs (Intel Xeon).", "r²SCAN single point with band energies, 4 runs (6 atoms, 64 k-points): from 5 s (bands at 7 k-points) to 8 s (bands at 80 k-points) on 4 vCPUs (Intel Xeon), summing to 24 s.", "r²SCAN+SOC single point with band energies (6 atoms, 64 k-points, with a search for the band edges over many further k-points): 24 s on 16 vCPUs (Intel Xeon).", "Together these used 8.7 vCPU-minutes."]}}